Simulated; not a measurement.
{"formula": "Y2ScPd5Al2", "space_group": "P4/mbm", "property": "Bader charges", "method": {"name": "r²SCAN, with Bader's analysis of the density", "program": "our DFT code", "known_error": "In our tests on over 100 crystals, our DFT code's and VASP's mean charges of an element differed by 0.01 e in the median, and by about 0.3 e at most, in perchlorates, where our DFT code's match a calculation with all the electrons."}, "notes": ["Sites are numbered by element in the order of the structure's list, and are given only where an element's atoms differ by 0.05 e or more.", "A Bader charge is not an oxidation state: in a salt it's usually smaller, and in an alloy it also counts how the atoms share the space.", "Our own script averages the atoms' charges, and gives any maximum of the density on a bond between two like atoms of a non-metal or metalloid to those atoms.", "Electrons between the atoms, as in an electride, count as an atom's unless the density has a maximum there."], "structure": {"cell": {"a": 10.055, "c": 3.609}, "sites": [["Y", "4g", 0.1761, 0.6761, 0], ["Sc", "2a", 0, 0, 0], ["Pd", "2c", 0, 0.5, 0.5], ["Pd", "8j", 0.0644, 0.2104, 0.5], ["Al", "4g", 0.3781, 0.8781, 0]], "relaxed_in": "r²SCAN", "starting_structure": "a calculated one from the Alexandria database"}, "values": {"mean_charges_e": {"Y": 1.72, "Sc": 1.64, "Pd": -1.62, "Al": 1.51}, "charges_of_unlike_sites_e": {"Pd1": -1.85, "Pd2": -1.56}, "mean_basin_volumes_Å3": {"Y": 15.4, "Sc": 11.2, "Pd": 24.9, "Al": 8.0}}, "ground_state": {"method": "r²SCAN", "program": "our DFT code", "energy_above_hull_meV_per_atom": 87, "magnetic_order": "none"}, "run_times": {"this_property": ["Our DFT code, r²SCAN single point with Bader charges (20 atoms, 252 k-points): 39 s on 16 vCPUs (Intel Xeon)."]}}